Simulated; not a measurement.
{"formula": "La3PTe2", "space_group": "C2/c", "property": "Bader charges", "method": {"name": "r²SCAN+rVV10, with Bader's analysis of the density", "program": "our DFT code", "known_error": "In our tests on over 100 crystals, our DFT code's and VASP's mean charges of an element differed by 0.01 e in the median, and by about 0.3 e at most, in perchlorates, where our DFT code's match a calculation with all the electrons."}, "notes": ["A Bader charge is not an oxidation state: in a salt it's usually smaller, and in an alloy it also counts how the atoms share the space.", "Our own script averages the atoms' charges, and gives any maximum of the density on a bond between two like atoms of a non-metal or metalloid to those atoms.", "Electrons between the atoms, as in an electride, count as an atom's unless the density has a maximum there.", "The values leave out spin–orbit coupling."], "structure": {"cell": {"a": 7.841, "b": 13.371, "c": 7.67, "beta": 109.43}, "sites": [["La", "4c", 0.25, 0.25, 0], ["La", "8f", 0.2161, 0.0737, 0.4964], ["P", "4e", 0, 0.9125, 0.25], ["Te", "4e", 0, 0.2589, 0.25], ["Te", "4e", 0, 0.5813, 0.25]], "relaxed_in": "r²SCAN+rVV10", "starting_structure": "a calculated one from the Alexandria database"}, "values": {"mean_charges_e": {"La": 1.56, "P": -1.9, "Te": -1.39}, "mean_basin_volumes_Å3": {"La": 24.0, "P": 34.5, "Te": 41.6}}, "ground_state": {"method": "r²SCAN+rVV10", "program": "our DFT code", "energy_above_hull_meV_per_atom": 26, "magnetic_order": "none"}, "notes_on_the_results": {"notes": ["The remaining notes are on the crystal's structure and ground state.", "Another structure of this formula, one from Alexandria in space group C2/m, lies 26 meV per atom below the crystal."]}, "run_times": {"this_property": ["Our DFT code, r²SCAN+rVV10 single point with Bader charges (12 atoms, 294 k-points): 20 s on 16 vCPUs (AMD EPYC)."]}}